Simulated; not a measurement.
{"formula": "Nb6Mo5Mn", "space_group": "Immm", "property": "plasma frequency and Fermi velocity", "method": {"name": "r²SCAN", "program": "The DFT code and BoltzTraP2 26.3.1", "known_error": "In our tests on 28 metals, its plasma frequencies missed the measured ones by 13% in the median and were mostly too high, most of all in the magnets Fe and FeSn, at 1.7 and 2.6 times the measured."}, "notes": ["BoltzTraP2 interpolated the bands from 4410 irreducible k-points. The sums over the Fermi surface are at 300 K, without spin–orbit coupling. The plasma frequency is Drude's, unscreened. All electrons are taken to have one mean free path λ, which isn't calculated. Correlations that make electrons heavier are left out.", "These are the figures of the magnetic order that is given, and can change much with that order.", "The remaining notes are on the crystal's structure and ground state.", "r²SCAN can give a metal moments that are too large, or that the real one lacks, and can choose the wrong order."], "values": {"plasma_frequency_eV": 4.59, "rms_fermi_velocity_1e5_m_per_s": 4.67, "resistivity_times_mean_free_path_1e-16_ohm_m2": 12.1, "lowest_plasma_frequency_eV": 3.41, "highest_plasma_frequency_eV": 5.74, "resistivity_times_mean_free_path_along_best_axis_1e-16_ohm_m2": 8.28, "resistivity_times_mean_free_path_along_worst_axis_1e-16_ohm_m2": 19.1}, "structure": {"cell": {"a": 4.531, "b": 6.42, "c": 13.65}, "sites": [["Nb", "4g", 0, 0.2467, 0], ["Nb", "8l", 0, 0.2517, 0.3321], ["Mo", "2b", 0, 0.5, 0.5], ["Mo", "4i", 0, 0, 0.1672], ["Mo", "4j", 0.5, 0, 0.3372], ["Mn", "2c", 0.5, 0.5, 0]], "relaxed_in": "r²SCAN", "starting_structure": "a calculated one from the Alexandria database"}, "ground_state": {"method": "r²SCAN", "program": "dft", "energy_above_hull_meV_per_atom": 26, "magnetic_order": "antiferromagnetic"}, "notes_on_the_results": {"notes": ["The plasma frequency is 5.74 eV along b, 4.32 along a and 3.41 along c, with a root mean square of 4.59. On their own k-mesh, these sums have 0.61 states per eV and atom at the Fermi level.", "The resistivity times λ is 8.28 × 10⁻¹⁶ Ω m² along b, 13.3 along a and 19.1 along c, with a harmonic mean of 12.1."]}, "run_times": {"this_property": ["r²SCAN single point with band energies, 37 runs (24 atoms, 216 k-points, spin-polarised): from 54 s (bands at 48 k-points) to 2.9 min (bands at 294 k-points) on 16 vCPUs, summing to 64 min.", "BoltzTraP2, band interpolation and Boltzmann transport, 5 runs (24 atoms): from 5 s (34 bands, 48 irreducible k-points) to 24 s (38 bands, 1,680 irreducible k-points) on 4 vCPUs (AMD EPYC), summing to 57 s.", "BoltzTraP2, band interpolation and Boltzmann transport (24 atoms, 38 bands, 4,410 irreducible k-points): 2.3 min on 32 vCPUs (AMD EPYC).", "Together these used 18 vCPU-hours."]}}